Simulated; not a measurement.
{"formula": "Na3In2GaO6", "space_group": "C2/m", "property": "band gap", "method": {"name": "HSE06, without phonons or spin–orbit coupling, but for the values that name the coupling", "program": "dft", "known_error": "In our tests on 31 oxides and halides of Zn, Cd, Ga, In, Ge, Sn or Sb, HSE06's gap was nearly always narrower than the measured one, by 0.55 eV on average."}, "notes": ["HSE06's band edges were sought on its k-mesh, at points where the ground state's bands lie at or near their edges, and where its own levels pointed to a narrower gap. So a place that symmetry doesn't fix is usually taken from those bands, and is only rough.", "Coordinates of k are in the reciprocal axes of the conventional cell."], "structure": {"cell": {"a": 5.467, "b": 9.477, "c": 5.701, "beta": 108.65}, "sites": [["Na", "2a", 0, 0, 0], ["Na", "4g", 0, 0.336, 0], ["In", "4h", 0, 0.1669, 0.5], ["Ga", "2d", 0, 0.5, 0.5], ["O", "4i", 0.2561, 0, 0.7058], ["O", "8j", 0.2263, 0.3431, 0.7091]], "relaxed_in": "r²SCAN", "starting_structure": "a calculated one from the Alexandria database"}, "values": {"band_gap_eV": 3.9, "gap_type": "indirect", "valence_top_at": "near k = (0.33, 1, −0.27)", "conduction_bottom_at": "Γ", "least_direct_gap_eV": 3.99, "least_direct_gap_at": "Γ", "band_gap_with_spin_orbit_eV": 3.9}, "ground_state": {"method": "r²SCAN", "program": "dft", "energy_above_hull_meV_per_atom": 24, "band_gap_eV": 2.97, "magnetic_order": "none"}, "notes_on_the_results": {"notes": ["Spin–orbit coupling doesn't change the gap in r²SCAN on this structure, and so is taken not to change HSE06's."]}, "run_times": {"this_property": ["HSE06 single point with band energies, 2 runs (12 atoms, 80 k-points): 14 s (bands at 1 k-point) and 25 s (bands at 6 k-points) on 16 vCPUs (Intel Xeon).", "r²SCAN+SOC single point with band energies (12 atoms, 80 k-points, with a search for the band edges over many further k-points): 15 s on 16 vCPUs (Intel Xeon).", "Together these used 14 vCPU-minutes.", "Of these, the runs added for a study of the band edges with spin–orbit coupling (methods run: r²SCAN+SOC) used 4.0 vCPU-minutes.", "A calculation may also rest on runs that weren't added for it."]}}